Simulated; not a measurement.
{"formula": "CoB", "space_group": "Pnma", "property": "relaxed structure and ground state", "method": {"name": "r²SCAN+D4", "program": "dft", "in_general": "The crystal is relaxed with density functional theory in a plane-wave PAW code, using r²SCAN+D4, with spin. That is r²SCAN, a meta-GGA functional, with the D4 correction for dispersion forces. DFT starts from a learned potential's guess (PET-MAD or PET-OMat) where that lies near the starting structure, and from the starting structure too where the guess goes far. A few collinear magnetic orders are tried wherever a moment survives, and the relaxation keeps the starting symmetry unless such an order lowers it. All this is at 0 K, for perfectly ordered crystals, without zero-point energy, spin–orbit coupling or a Hubbard U. D4 adds an attraction between pairs of atoms, whose strength goes by their elements, their numbers of neighbours and their estimated charges, and a term for triples. For many elements the pairs' strength can change abruptly with the number of neighbours, which put steps of up to 40 meV per atom in the energies of their measured crystals as we scaled the cells. Such steps turned up with Be, Na, Mg, K, Ca, Cr, Mn, Fe, Co, Ni, Rb, Sr, Tc, Ru, Pd, In, Sn, Cs, Ba, Eu, Re, Os, Tl and Pb, though seldom with some of them. Smaller ones, of up to about 7 meV per atom, also turned up with some of the other elements, most often Mo and W.", "caveats": ["r²SCAN puts the magnetic metals Cr, Fe and Co too low in energy beside many of their compounds, so one that has been made can seem unstable, most of all where that element is among its competing phases. In our tests, the formation energies of CoSb, Co₂P, Zr₂Co, HfCo₂, FeGe, FeSi and Cr₃Si lay about 0.1 to 0.2 eV per atom above measured ones, but those of Pt's alloys with Cr or Fe (CrPt₃, FePt, FePt₃ and Fe₃Pt) lay about as far below."]}, "notes": ["r²SCAN puts the magnetic metals Cr, Fe and Co too low in energy beside many of their compounds, so one that has been made can seem unstable, most of all where that element is among its competing phases. In our tests, the formation energies of CoSb, Co₂P, Zr₂Co, HfCo₂, FeGe, FeSi and Cr₃Si lay about 0.1 to 0.2 eV per atom above measured ones, but those of Pt's alloys with Cr or Fe (CrPt₃, FePt, FePt₃ and Fe₃Pt) lay about as far below.", "The dispersion term of r²SCAN+D4 can change abruptly with an atom's number of neighbours. As we scaled measured crystals' cells, this put steps of up to 9 meV per atom in the energies of some with Co. We didn't check this crystal or its elements' references for such a step. One could make its cell and energy wrong."], "values": {"volume_Å3_per_atom": 7.49, "density_g_per_cm3": 7.74, "formation_energy_eV_per_atom": -0.323, "band_gap_eV": 0.0, "magnetic_order": "none"}, "structure": {"cell": {"a": 5.095, "b": 3.036, "c": 3.871}, "sites": [["Co", "4c", 0.1771, 0.25, 0.1276], ["B", "4c", 0.0324, 0.25, 0.6254]], "relaxed_in": "r²SCAN+D4", "starting_structure": "a measured one from the Crystallography Open Database", "before_relaxation": {"space_group": "Pnma", "cell": {"a": 5.243, "b": 3.037, "c": 3.948}, "sites": [["Co", "4c", 0.18, 0.25, 0.125], ["B", "4c", 0.037, 0.25, 0.64]]}}, "measured": ["Measured at an unlisted temperature: a = 5.243 Å, b = 3.037 Å and c = 3.948 Å (Wyckoff, Crystal Structures, volume 1, 1963; COD 9008945). The relaxed volume is 4.8% smaller. In the measured cell, the relaxed fractional coordinates put every atom within 0.07 Å of its measured place."], "notes_on_the_results": {"notes": ["Relaxed CoB: space group Pnma, 8 atoms in the primitive cell, 7.49 Å³ per atom, 7.74 g/cm³", "Neighbours: Co has 7 B at 2.06 to 2.12 Å and 8 Co (2 at 2.56, 4 at 2.57 and 2 at 2.72 Å). B has 2 B at 1.83 Å (112° apart) and 7 Co at 2.06 to 2.12 Å.", "Formation energy: −0.323 eV per atom, from ferromagnetic fcc Co (space group Fm-3m; r²SCAN+D4 puts this form 26 meV per atom lower than hcp Co) and α-rhombohedral B (space group R-3m).", "Magnetism: no moments. No lower state came from starting with parallel or opposed spins.", "Band gap (r²SCAN+D4): none, as the valence and conduction bands overlap, by at least 0.12 eV. The density of states at the Fermi level, averaged over about 0.1 eV, is 0.11 per eV per atom."]}, "run_times": {"this_calculation": ["r²SCAN+D4 single point, 9 runs (8 atoms): from 6 s (576 k-points, light settings) to 18 s (540 k-points, spin-polarised, light settings) on 4 vCPUs (AMD EPYC), summing to 1.7 min.", "r²SCAN+D4 single point, 2 runs (16 atoms, 288 k-points, spin-polarised, light settings): 14 s each on 16 vCPUs (AMD EPYC).", "r²SCAN+D4 relaxation (8 atoms, 600 k-points, 10 steps): 12 s on 16 vCPUs (AMD EPYC).", "r²SCAN+D4 single point with band energies, 3 runs (8 atoms, 756 k-points): from 8 s (bands at 550 k-points) to 11 s (bands at 934 k-points) on 16 vCPUs, summing to 30 s.", "r²SCAN+D4 single point with band energies (8 atoms, 756 k-points, bands at 15 k-points): 6 s on 4 vCPUs (AMD EPYC).", "Together these used 26 vCPU-minutes."]}}